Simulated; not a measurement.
{"formula": "Fr2PbTe2", "space_group": "Ibam", "property": "relaxed structure and formation energy", "method": {"name": "r²SCAN+rVV10", "program": "dft", "known_error": "On compounds with a large volume per atom in our tests, it missed measured formation enthalpies by 0.06 eV per atom and volumes by 1.7% on average."}, "notes": ["The values with spin–orbit coupling rest on a further run, with no atom moved. All the others leave it out. In our tests on four compounds of Pb, formation energies lay 0.12 eV per atom below measured enthalpies on average without the coupling, and 0.03 below with it.", "The hull is built from a list of measured and predicted phases of these elements, in the same method. Most of those were relaxed by a learned potential and then loosely by DFT, which in a few left the potential's cell as it was.", "The formation energy is relative to bcc Fr (a calculated form, as the solid has never been made), fcc Pb and trigonal Te.", "Our list of phases has no other structure of this formula, so none was compared.", "Nearly all the compounds of Fr from which the hull is built are copies of like elements' compounds, so a missing competing phase is likelier than usual.", "Francium has no stable isotope, so this crystal is radioactive.", "Without spin–orbit coupling, the gap in r²SCAN+rVV10 of a compound of Pb, Bi or Po can be far wider than the real one, as it is in PbTe and Bi₂Te₃.", "With spin–orbit coupling a gap in r²SCAN+rVV10 is usually too narrow, so it needn't be nearer the real one than the gap without."], "structure": {"cell": {"a": 8.258, "b": 15.878, "c": 7.843}, "sites": [["Fr", "8j", 0.1745, 0.3553, 0], ["Pb", "4a", 0, 0, 0.25], ["Te", "8j", 0.207, 0.1111, 0]], "relaxed_in": "r²SCAN+rVV10", "before_relaxation": {"source": "a guess, made by putting other elements into another crystal's structure, with its cell estimated from like compounds, by learned potentials and a fit to DFT's volumes", "space_group": "Ibam", "cell": {"a": 8.482, "b": 15.81, "c": 7.946}, "sites": [["Fr", "8j", 0.167, 0.3582, 0], ["Pb", "4a", 0, 0, 0.25], ["Te", "8j", 0.2068, 0.1115, 0]]}}, "values": {"formation_energy_eV_per_atom": -0.909, "energy_above_hull_meV_per_atom": 0, "band_gap_eV": 1.79, "gap_is_direct": false, "least_direct_gap_eV": 1.85, "density_g_per_cm3": 5.87, "volume_Å3_per_atom": 51.42, "magnetic_order": "none", "formation_energy_with_spin_orbit_eV_per_atom": -0.888, "band_gap_with_spin_orbit_eV": 1.51, "least_direct_gap_with_spin_orbit_eV": 1.54, "dimensions_of_bonding": 3, "is_polar": false, "nearest_neighbours_Å": {"Pb–Te": 3.14, "Fr–Te": 3.89}, "neighbours": {"Fr": "6 Te at 3.89 to 4.43 Å and 2 Pb at 4.04 Å [FrTe₆ octahedron, uneven bonds, angles 70 to 103°]", "Pb": "4 Te at 3.14 Å, 2 Pb at 3.92 Å and 4 Fr at 4.04 Å [PbTe₄ tetrahedron, angles 103 to 114°]", "Te": "2 Pb at 3.14 Å (77° apart) and 6 Fr at 3.89 to 4.43 Å"}, "lowest_mixture_of_other_formulas": [{"formula": "Fr2Pb2Te3", "space_group": "C2/c", "share_of_atoms": 0.7, "formation_energy_eV_per_atom": -0.794, "structure_is_by_analogy": true}, {"formula": "Fr2Te", "space_group": "Pnma", "share_of_atoms": 0.3, "formation_energy_eV_per_atom": -1.177, "structure_is_by_analogy": true}], "energy_above_that_mixture_meV_per_atom": 0}, "notes_on_the_results": {"notes": ["DFT reaches this structure both by itself and after a learned potential has taken the relaxation's first steps. No distortion of lower symmetry was looked for, except any that an order of spins or orbitals brings, so the crystal may be unstable against one.", "Through its 4 Te, Pb shares edges with 2 Pb. That count leaves out Fr.", "The relaxed crystal is itself among the listed phases, one built by analogy with a form of Cs₂PbTe₂.", "No moments survive from a start with parallel spins.", "The band gap is indirect, from a point near k = (0, 0.97, 0.16) to Γ. The least direct gap lies at the zone-boundary point k = (0, 1, 0). Here k is in the reciprocal axes of the conventional cell."]}, "run_times": {"relaxation_and_ground_state": ["The learned potential PET-MAD, first guess at the structure, which DFT may not use (10 atoms): 12 s on 4 vCPUs (Intel Xeon).", "r²SCAN+rVV10 single point, 3 runs (10 atoms, 16 k-points): from 30 s to 97 s (spin-polarised) on 4 vCPUs (Intel Xeon), summing to 3.4 min.", "r²SCAN+rVV10 relaxation, 2 runs (10 atoms, 16 k-points): 81 s (3 steps) and 3.1 min (7 steps) on 4 vCPUs (Intel Xeon).", "r²SCAN+rVV10 relaxation (10 atoms, 75 k-points, 2 steps): 29 s on 16 vCPUs (Intel Xeon).", "r²SCAN+rVV10 single point with band energies (10 atoms, 16 k-points, bands at 46 k-points): 21 s on 16 vCPUs (Intel Xeon).", "r²SCAN+rVV10 single point with band energies, 2 runs (10 atoms, 16 k-points): 36 s (bands at 10 k-points) and 44 s (bands at 25 k-points) on 4 vCPUs (Intel Xeon).", "r²SCAN+rVV10+SOC single point with band energies, 2 runs (10 atoms, 16 k-points): 2.4 min (bands at 11 k-points) and 19 min (with a search for the band edges over many further k-points) on 16 vCPUs (Intel Xeon).", "Together these used 6.5 vCPU-hours."]}}